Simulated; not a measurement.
{"subject": "Segregation of Ru in place of Al to the Σ3 (112)[1-10] symmetric tilt boundary of RuAl (CsCl type)", "series": ["Guests in place of Al at the Σ3 (112)[1-10] symmetric tilt boundary of RuAl (CsCl type), in which the guest changes", "Ru in place of Al at the grain boundaries of RuAl (CsCl type), in which the boundary changes"], "method": "Plane-wave PAW r²SCAN, at a cutoff of 450 eV, with no spin–orbit coupling, zero-point energy or entropy. The periodic cell has 176 sites and one guest for every 0.87 nm² of the boundary, 9.9 Å from its images. Its size is fixed, and its second boundary, whose atoms are held, is 13.5 Å away. The learned potential PET-MAD proposed forms at the boundary from 30 starts. r²SCAN relaxed 3 of those forms, mostly the likeliest to be lowest. The perfect crystal, in a cell of 128 sites, was searched likewise. A guest beside a vacancy wasn't tried, and a large one may lie lower there. Relaxations ran to 0.015 eV/Å, looser than the program's default, on 4 k-points with a Gaussian smearing of 0.25 eV. Each energy is a single point on 24 k-points, at a smearing of 0.15 eV, with a search for lower electronic states, extrapolated to no smearing. In those the program solves a few k-points and interpolates to the rest, which isn't its default, and the search's trials take a coarser mesh. The other cells' meshes are about as dense. The other methods are such single points on r²SCAN's lowest structures, scaled to their own volume of RuAl: PBEsol (360 eV, lengths × 0.9975) and RPBE (360 eV, lengths × 1.0131). Neighbours are an element's atoms up to 1.25 times as far as its nearest. A segregation energy is a form's energy less that of the guest's lowest form in the perfect crystal, so a negative one means that the boundary binds it. Whether the guest would dissolve or precipitate isn't tested.", "known_errors": "In our tests on 6 cases in conducting compounds, twice the area moved the lowest segregation energy by 0.03 eV on average (3% of the mean size, and at most 0.05 eV), and the change in the work of separation by 0.02 eV on average (2% of the mean size, and at most 0.03 eV). Harder searches on other potentials found a form over 0.05 eV lower, in the bulk or at the boundary, in 1 of 20 random cases, and on the faces in 1 of 20. The wider cells were of NiAl, RuAl and TiN, the searches were in those, ZrN and TaN, and neither had a silicide or an antisite.", "lab_check": "Too few measurements could be compared to pass or fail our segregation energies in conducting compounds. Against the only one, a loosely measured free energy in NiAl, r²SCAN bound the guest too strongly, by 438% of the measured size.", "clean_boundary": {"method": "r²SCAN", "crystal": "CsCl type", "sigma": 3, "disorientation_deg": 60.0, "energy_J_m2": 0.633, "excess_volume_A": 0.14, "work_of_separation_J_m2": 4.86, "roomiest_hole_radius_A": 1.87, "roomiest_hole_radius_in_the_bulk_A": 1.67, "repeat_in_coincidence_cells": 1, "found_by": "A search of 1,492 trials on interatomic potentials, ranked by the learned PET-MAD, varied the grains' slide, the boundary's number of atoms and its repeat, at the crystal's composition. r²SCAN relaxed the lowest candidates, and this is the lowest of those that ended soundly, or the simplest that ties with it."}, "doubts": ["Some of these results are doubtful; see the notes after them."], "in_the_perfect_crystal": [{"form": "in place of Al", "r²SCAN": {"site_without_the_guest": {"neighbours": "8 Ru at a mean 2.58 Å and 6 Al at a mean 2.98 Å", "Voronoi_volume_A3": 13.3}, "guest_to_neighbours_A": {"Ru": [2.59, 2.59, 2.59, 2.59, 2.59, 2.59, 2.6, 2.6], "Al": [2.99, 2.99, 2.99, 2.99, 2.99, 2.99]}, "guest_Voronoi_volume_A3": 13.4, "largest_move_of_the_host_A": 0.03, "guest_Bader_charge_e": 0.07, "guest_Hirshfeld_moment_muB": 1.43}, "PBEsol": {"guest_Hirshfeld_moment_muB": 1.18}, "RPBE": {"guest_Hirshfeld_moment_muB": 1.3}}], "at_the_boundary": [{"form": "in place of Al, on the plane (the roomiest site)", "such_places_per_nm2": 4.59, "r²SCAN": {"site_without_the_guest": {"neighbours": "8 Ru at a mean 2.61 Å and 6 Al at a mean 3.04 Å", "Voronoi_volume_A3": 13.8}, "guest_to_neighbours_A": {"Ru": [2.48, 2.58, 2.58, 2.59, 2.6, 2.6, 2.6, 2.6], "Al": [2.99, 2.99, 2.99, 3.0, 3.16, 3.16]}, "guest_Voronoi_volume_A3": 13.5, "largest_move_of_the_host_A": 0.07, "guest_Bader_charge_e": -0.05, "guest_Hirshfeld_moment_muB": 0.0, "segregation_energy_eV": -0.98}, "PBEsol": {"guest_Hirshfeld_moment_muB": 0.0}, "RPBE": {"guest_Hirshfeld_moment_muB": 0.0}}, {"form": "in place of Al, 1.4 Å from the plane", "such_places_per_nm2": 9.18, "r²SCAN": {"site_without_the_guest": {"neighbours": "7 Ru at a mean 2.59 Å and 6 Al at a mean 2.92 Å", "Voronoi_volume_A3": 13.7}, "guest_to_neighbours_A": {"Ru": [2.55, 2.57, 2.59, 2.59, 2.62, 2.69, 2.69], "Al": [2.63, 2.89, 2.89, 2.97, 3.03, 3.03]}, "guest_Voronoi_volume_A3": 13.8, "largest_move_of_the_host_A": 0.09, "guest_Bader_charge_e": -0.25, "guest_Hirshfeld_moment_muB": 1.25, "segregation_energy_eV": -0.12}}, {"form": "in place of Al, 2.5 Å from the plane (the tightest site)", "such_places_per_nm2": 9.18, "r²SCAN": {"site_without_the_guest": {"neighbours": "8 Ru at a mean 2.59 Å and 6 Al at a mean 3.00 Å", "Voronoi_volume_A3": 13.4}, "guest_to_neighbours_A": {"Ru": [2.57, 2.6, 2.6, 2.6, 2.6, 2.6, 2.61, 2.63], "Al": [2.96, 2.96, 2.98, 3.01, 3.01, 3.07]}, "guest_Voronoi_volume_A3": 13.5, "largest_move_of_the_host_A": 0.04, "guest_Bader_charge_e": 0.05, "guest_Hirshfeld_moment_muB": 1.42, "segregation_energy_eV": -0.05}}], "lowest_form": {"segregation_energy_eV": {"r²SCAN": -0.98, "PBEsol": -1.27, "RPBE": -1.08}, "agreement": "The methods agree on the sign. In r²SCAN, PBEsol and RPBE the boundary binds the guest. They span 0.29 eV, or 23% of the largest."}, "cohesion": {"method": "The cell is parted at the weakest cut that was found for the clean boundary (others may be as weak) by 13 Å of vacuum, with a dipole correction, and relaxed. The change in the work of separation is the guest's energy on the faces less that in its lowest form at the boundary (Rice and Wang's measure), so a positive one strengthens it and a negative one embrittles it. This is ideal brittle parting, with no plasticity, and it matters only as far as the guest gathers there. r²SCAN relaxed 3 of the potential's forms on the faces.", "lab_check": "Too few measurements could be compared to pass or fail our changes to cohesion in conducting compounds. r²SCAN had the right sign for 0 of 2 guests that mechanical tests find to strengthen NiAl's boundaries, or for 2 of 2 with the guest left where the cut finds it. No other compound was checked.", "doubts": ["Some of these results are doubtful; see the notes after them."], "with_the_guest_in_its_lowest_form_on_or_just_under_either_face": {"form": "in place of Al, 1.0 Å beneath the outermost plane of a face that ends in Al and Ru, though open to the vacuum", "r²SCAN": {"site_without_the_guest": {"neighbours": "7 Ru at a mean 2.58 Å and 5 Al at a mean 2.94 Å", "Voronoi_volume_A3": 15.6}, "guest_to_neighbours_A": {"Ru": [2.47, 2.48, 2.54, 2.66, 2.66, 2.67, 2.68], "Al": [2.74, 2.74, 3.04, 3.19, 3.19]}, "largest_move_of_the_host_A": 0.11, "guest_Bader_charge_e": -0.16, "guest_Hirshfeld_moment_muB": 0.73, "change_in_work_function_eV": 0.03, "segregation_energy_eV": -0.22}, "PBEsol": {"guest_Hirshfeld_moment_muB": 0.0}, "RPBE": {"guest_Hirshfeld_moment_muB": 0.0}, "change_in_work_of_separation_eV_per_guest": {"r²SCAN": 0.77, "PBEsol": 0.72, "RPBE": 0.63}, "at_this_coverage": {"r²SCAN": {"J_m2": 0.14, "percent_of_the_clean_work": 2.9}}, "agreement": "The methods agree on the sign. In r²SCAN, PBEsol and RPBE it raises the work of separation of the boundary. They span 0.14 eV, or 18% of the largest."}, "with_the_guest_left_where_that_cut_finds_it": {"form": "in place of Al, in the outermost plane of a face that ends in Al and Ru", "r²SCAN": {"site_without_the_guest": {"neighbours": "5 Ru at a mean 2.56 Å and 3 Al at a mean 2.91 Å"}, "guest_to_neighbours_A": {"Ru": [2.43, 2.49, 2.57, 2.57, 2.66], "Al": [2.84, 2.84, 3.05]}, "largest_move_of_the_host_A": 0.11, "guest_Bader_charge_e": -0.2, "guest_Hirshfeld_moment_muB": 0.99, "change_in_work_function_eV": 0.01, "segregation_energy_eV": -0.08}, "PBEsol": {"guest_Hirshfeld_moment_muB": 0.0}, "RPBE": {"guest_Hirshfeld_moment_muB": 0.0}, "change_in_work_of_separation_eV_per_guest": {"r²SCAN": 0.91, "PBEsol": 0.96, "RPBE": 0.75}, "at_this_coverage": {"r²SCAN": {"J_m2": 0.17, "percent_of_the_clean_work": 3.4}}, "agreement": "The methods agree on the sign. In r²SCAN, PBEsol and RPBE it raises the work of this parting, which isn't the easiest. They span 0.21 eV, or 22% of the largest."}, "notes_on_the_results": {"doubts": ["In r²SCAN, on the faces, the cell without the guest is magnetic, which may be an artefact."]}}, "structure": {"about": "The lowest form at the boundary, relaxed in r²SCAN, in Å, from the guest outwards. The boundary is normal to z.", "cell": [[8.437, 5.167, 0.0], [-8.437, 5.167, 0.0], [0.0, 0.0, 27.069]], "atoms": "Ru 0.00 0.00 0.00; Ru 0.00 -2.48 0.00; Ru 0.00 -0.73 2.48; Ru 0.00 -0.74 -2.48; Ru 0.00 2.59 0.00; Ru 2.03 1.00 1.27; Ru 2.04 0.99 -1.27; Ru -2.04 0.99 -1.27; Ru -2.04 0.99 1.27; Al 2.13 -1.60 1.36; Al 2.13 -1.60 -1.36; Al -2.13 -1.60 1.36; Al -2.13 -1.60 -1.36; Al 0.00 1.87 -2.55; Al 0.00 1.87 2.55; Al 0.00 -3.32 2.52; Al 0.00 -3.33 -2.52; Al 4.19 0.03 0.00; Al -4.19 0.03 0.00; Al 2.11 0.10 -3.75; Al 2.11 0.10 3.75; Al -2.11 0.10 -3.75; Al -2.11 0.10 3.75; Al 2.11 3.57 -1.36; Al -2.11 3.57 -1.36; Al -2.11 3.57 1.36; Al 2.11 3.57 1.36; Ru 4.22 -0.70 2.46; Ru 4.22 -0.70 -2.46; Ru -4.22 -0.70 2.46; Ru -4.22 -0.70 -2.46; Ru 2.10 -2.48 3.74; Ru 2.10 -2.48 -3.74; Ru -2.10 -2.48 3.74; Ru -2.10 -2.48 -3.74; Ru 4.25 -2.56 0.00; Ru -4.26 -2.56 0.00; Ru 0.00 0.96 -4.94; Ru 0.00 0.96 4.94; Ru 2.12 2.68 -3.73; Ru -2.12 2.68 -3.73; Ru 2.11 2.68 3.73; Ru -2.12 2.68 3.73; Ru 0.00 4.45 -2.45; Ru 0.00 4.45 2.45; Al 0.00 -5.13 0.00; Al 0.00 -1.62 -4.97; Al 0.00 -1.62 4.97; Al 4.22 1.87 -2.52; Al 4.22 1.88 2.52; Al -4.23 1.87 -2.52; Al -4.23 1.88 2.52; Al 0.00 3.55 -4.92; Al 0.00 3.56 4.92; Ru 0.00 -4.20 4.94; Ru 0.00 -4.20 -4.94; Ru 6.32 1.01 1.26; Ru 6.32 1.00 -1.26; Ru -6.33 1.00 -1.26; Ru -6.33 1.01 1.26; Ru 4.22 0.97 -4.94; Ru 4.22 0.97 4.94; Ru -4.22 0.97 -4.94; Ru -4.22 0.97 4.94; Ru 2.11 -0.77 -6.17; Ru 2.11 -0.77 6.17; Ru -2.12 -0.77 -6.17; Ru -2.12 -0.77 6.18; Al 4.21 -1.60 4.92; Al 4.21 -1.61 -4.92; Al -4.22 -1.61 -4.92; Al -4.22 -1.60 4.92; Al 2.11 1.81 -6.17; Al -2.11 1.81 -6.17; Al 2.11 1.81 6.17; Al -2.11 1.81 6.17; Al 2.11 -3.36 -6.17; Al -2.11 -3.36 -6.17; Al 2.11 -3.35 6.17; Al -2.11 -3.35 6.17; Al 6.33 0.09 -3.75; Al -6.33 0.09 -3.75; Al -6.33 0.10 3.75; Al 6.33 0.10 3.75; Al 0.00 0.11 -7.37; Al 0.00 0.11 7.37; Ru 0.00 -2.47 -7.38; Ru 0.00 -2.47 7.38; Ru 0.00 2.70 -7.37; Ru 0.00 2.70 7.37; Al 4.22 0.12 -7.37; Al 4.22 0.12 7.37; Al -4.22 0.12 -7.37; Al -4.23 0.12 7.37; Ru 4.22 -2.47 -7.37; Ru 4.22 -2.47 7.37; Ru -4.22 -2.47 -7.37; Ru -4.22 -2.47 7.37; Ru 6.32 -0.77 6.17; Ru 6.33 -0.77 -6.17; Ru -6.33 -0.77 -6.17; Ru -6.33 -0.77 6.17; Ru 2.11 0.96 -8.60; Ru -2.11 0.96 -8.60; Ru 2.11 0.96 8.61; Ru -2.11 0.96 8.61; Al 0.00 -5.05 -7.37; Al 0.00 -5.05 7.37; Al 2.11 -1.63 -8.61; Al 2.11 -1.63 8.62; Al -2.11 -1.63 -8.62; Al -2.11 -1.63 8.62; Al 2.11 3.53 -8.61; Al -2.11 3.53 -8.61; Al 2.11 3.53 8.62; Al -2.11 3.53 8.62; Ru 0.00 -0.75 -9.80; Ru 0.00 -0.75 9.80; Al 0.00 1.84 -9.79; Al 0.00 1.84 9.79; Al 0.00 -3.33 -9.80; Al 0.00 -3.33 9.80; Ru 4.22 -0.75 -9.80; Ru -4.22 -0.75 -9.80; Ru 4.22 -0.75 9.80; Ru -4.22 -0.75 9.80; Ru 6.33 0.96 -8.61; Ru 6.33 0.96 8.61; Ru -6.33 0.96 -8.61; Ru -6.33 0.96 8.61; Ru 0.00 4.41 -9.80; Ru 0.00 4.41 9.80; Al 4.22 1.84 -9.79; Al 4.21 1.84 9.79; Al -4.22 1.84 -9.79; Al -4.22 1.84 9.79; Al 2.11 0.06 -11.02; Al -2.11 0.06 -11.02; Al 2.11 0.06 11.02; Al -2.11 0.06 11.02; Ru 2.11 -2.53 -11.08; Ru -2.11 -2.53 -11.08; Ru 2.11 -2.53 11.08; Ru -2.11 -2.53 11.08; Ru 2.11 2.64 -11.08; Ru -2.11 2.64 -11.08; Ru 2.11 2.64 11.08; Ru -2.11 2.64 11.08; Al 0.00 -1.63 -12.17; Al 0.00 -1.63 12.17; Ru 0.00 0.93 -12.28; Ru 0.00 0.93 12.28; Al 0.00 3.53 -12.17; Al 0.00 3.53 12.17; Al 6.33 0.06 -11.02; Al 6.33 0.06 11.02; Al -6.33 0.06 -11.02; Al -6.33 0.06 11.02; Al 4.22 -1.63 -12.17; Al -4.22 -1.63 -12.17; Al 4.22 -1.63 12.17; Al -4.22 -1.63 12.17; Ru 0.00 -4.24 -12.28; Ru 0.00 -4.24 12.28; Ru 4.22 0.93 -12.28; Ru -4.22 0.93 -12.28; Ru 4.22 0.93 12.28; Ru -4.22 0.93 12.28; Ru 2.11 -0.69 -13.53; Ru -2.11 -0.69 -13.53; Al 2.11 1.91 -13.53; Al -2.11 1.91 -13.53; Al 2.11 -3.25 -13.53; Al -2.11 -3.25 -13.53; Ru 6.33 -0.69 -13.53; Ru -6.33 -0.69 -13.53"}, "notes_on_the_results": {"doubts": ["In r²SCAN, at the boundary, the cell without the guest is magnetic, which may be an artefact."]}, "run_times": ["relaxations with the learned potential PET-MAD, which propose the guest's sites, 3 runs (128 to 176 atoms): 39 to 283 s each on 16 vCPUs (AMD EPYC).", "r²SCAN relaxation, 8 runs (128 to 176 atoms): 93 to 342 s each on 8 vCPUs (AMD EPYC).", "r²SCAN single point, with a search for lower electronic states, in the DFT code (128 atoms): 162 s on 16 vCPUs (AMD EPYC).", "r²SCAN single point, with a search for lower electronic states, in the DFT code, 11 runs (128 to 176 atoms): 31 to 116 s each on one H200.", "PBEsol stresses of the perfect crystal, for its lattice, in the DFT code (2 atoms): 5 s on 16 vCPUs (AMD EPYC).", "PBEsol single point, with a search for lower electronic states, in the DFT code, 6 runs (128 to 176 atoms): 16 to 32 s each on one H200.", "RPBE stresses of the perfect crystal, for its lattice, in the DFT code (2 atoms): 5 s on 16 vCPUs (AMD EPYC).", "RPBE single point, with a search for lower electronic states, in the DFT code, 5 runs (128 to 176 atoms): 16 to 48 s each on one H200.", "RPBE single point, with a search for lower electronic states, in the DFT code, 2 runs (128 to 176 atoms): 21 to 40 s each on one H100.", "r²SCAN relaxation, 2 runs (176 atoms): 21 to 47 s each on one H100.", "r²SCAN single point, with a search for lower electronic states, in the DFT code (176 atoms): 63 s on one H100.", "r²SCAN relaxation, 5 runs (176 atoms): 18 to 65 s each on one H200.", "PBEsol single point, with a search for lower electronic states, in the DFT code (176 atoms): 28 s on one H100."]}